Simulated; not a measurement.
{"material": "amorphous SiO₂/largely crystalline HfO₂ with an oxide layer of 75% Ga and 25% Y", "family": "dipole layers between amorphous silica and largely crystalline hafnia", "design": {"dopant": "Ga", "codopant": "Y", "share": 25}, "added_cations_1e14_per_cm2": {"Ga": 5.44, "Y": 1.81}, "method": "Learned potentials made this structure. NEP89 quenched the two films, and PET-MAD relaxed them, and then, with every mass set to 25 u, melted the middle of the stack at 5000 K, held it at 3200 K for 4.5 ps, cooled it to 1400 K in 9 ps and then to 100 K, and relaxed it. r²SCAN at 500 eV (PAW, Γ point, dipole correction) then relaxed it for up to 12 steps, towards 0.12 eV/Å. Atoms tagged 0 stayed where the potentials put them, and those tagged 2 moved as one body. The undoped stacks' and crystalline oxides' values were calculated beforehand in the DFT code, with the same PAW files. A threshold shift is the vacuum step of a blank, which is the same stack with a layer of HfO₂, less this stack's.", "check_against_measurements": "This method missed its check: for six elements, differences between mean shifts were 0.32 V off, where 0.25 was allowed and predicting no change gives 0.44. That supports a large change's direction, and not its size. The other quantities are unchecked. No measured shift was compared for Ga. Measured with Y alone, in other stacks: −0.14 V for 0.1 nm of its oxide, and −0.22 V for 0.7 nm (Zheng et al., IEEE Transactions on Electron Devices, 2022).", "limits": "There is no silicon channel, gate metal or fixed charge, and the layer was put at the interface by hand. The potentials have no explicit long-range electrostatics. PET-MAD's energies favour large dipoles more than r²SCAN's do, so it probably exaggerates differences between layers. The slab's free faces can set its gap. The melt's height is fixed by an assumed volume for each oxide, which the added thickness mostly repeats.", "note": "This is one small glass. Its step scatters from glass to glass by 0.6 to 1.2 V, depending on the layer, so only the mean of many is a prediction. A state's shares are as the DFT code divides it among the atoms, and another division would give other shares.", "zero_of_the_shifts": "The blank only adds HfO₂ to HfO₂, which should shift nothing, yet its vacuum step lies 0.26 ± 0.05 V from that of the stack with no layer, for an unknown cause. So the zero of these shifts is unsure by about that much, and those from the blank were mostly more negative than the measured ones. This layer's mean shift is negative from the blank and positive from the stack with no layer, so the calculation doesn't show which way it moves a threshold.", "threshold_shift_of_all_cells_V": {"mean": -0.03, "standard_error": 0.063, "cells": 128, "mean_from_the_stack_with_no_layer": 0.234}, "r2SCAN": {"vacuum_step_hafnia_less_silica_eV": -2.609, "slab_gap_eV": 3.623, "highest_filled_state_shares": {"O": 0.94, "Si": 0.02, "Hf": 0.0, "Ga": 0.03, "Y": 0.0}, "lowest_empty_state_shares": {"O": 0.39, "Si": 0.0, "Hf": 0.61, "Ga": 0.0, "Y": 0.0}, "threshold_shift_V": 1.017, "largest_force_left_eV_per_angstrom": 0.107, "dopants": {"Ga": {"effective_coordination_number": 3.76, "oxygen_bond_angstrom": 1.83, "share_of_its_oxygens_on_Si": 0.77, "share_of_its_oxygens_on_Hf": 0.18}, "Y": {"effective_coordination_number": 6.01, "oxygen_bond_angstrom": 2.28, "share_of_its_oxygens_on_Si": 0.31, "share_of_its_oxygens_on_Hf": 0.77}}, "Si_O_Si_bridges": 38, "oxygens_on_one_Si": 20, "O_O_bonds": 0}, "structure_from_the_learned_potentials": {"cell_angstrom": [10.5, 10.5, 29.0], "elements": "O O O Si O Si O Si O O O Si Si O Si O Si O O Si O O O Si Si O O O Si Si O Si O Si O Si O Si O Si O O Si O Si O O O O Si O O O O O O O O O O Si O Si O Si O O O O O Si O O O O O Hf O Hf Hf Hf Hf O O O O Hf O O Hf O O Hf O O Hf O O Hf O O O Hf O O O O Hf O Hf Hf O O O Hf O Hf O Hf O Hf O O Hf O O O O O O O O O O Hf Hf O Hf O Hf O O Hf O O Ga Ga Y O O Ga O Ga O O Ga O O O Y O Ga O O", "tags": "00010110010111000001011011011100011010101001101101001010110000110101000111112111221121212222221222112111212122122211121211122221211211212212211211111111111111111111", "positions_angstrom": [[5.747, 2.725, 7.764], [1.735, 3.892, 5.795], [0.318, 4.396, 7.942], [6.029, 3.385, 9.223], [6.294, 5.914, 7.624], [3.455, 4.325, 10.554], [2.02, 3.97, 9.891], [0.259, 4.372, 6.314], [9.318, 0.576, 5.534], [8.261, 5.978, 12.329], [5.131, 6.697, 5.528], [8.999, 0.058, 11.303], [0.779, 4.923, 9.423], [2.314, 7.659, 15.854], [8.843, 1.992, 6.194], [10.344, 5.91, 5.911], [7.461, 5.685, 8.726], [9.013, 8.357, 6.173], [1.593, 8.544, 7.898], [9.74, 3.2, 14.454], [6.5, 4.325, 5.573], [5.712, 9.116, 9.867], [9.938, 10.1, 12.606], [5.953, 2.95, 6.175], [1.654, 7.983, 9.441], [9.185, 9.839, 16.222], [3.918, 0.04, 8.76], [10.142, 4.957, 10.606], [9.79, 5.439, 12.151], [4.372, 8.998, 9.064], [9.634, 3.344, 5.704], [9.035, 6.769, 6.375], [1.346, 0.962, 8.566], [2.711, 8.47, 14.479], [6.013, 4.608, 12.313], [6.416, 5.857, 5.995], [0.81, 8.718, 10.555], [2.049, 9.017, 6.415], [6.1, 2.529, 10.614], [10.226, 0.905, 8.597], [4.715, 4.334, 9.497], [4.352, 7.884, 7.867], [3.193, 3.701, 6.523], [1.368, 6.423, 9.254], [6.718, 5.986, 12.744], [0.735, 9.336, 5.558], [3.256, 8.255, 10.098], [3.309, 5.749, 11.232], [9.304, 1.963, 7.763], [5.459, 3.128, 11.989], [8.743, 6.346, 7.948], [9.842, 10.011, 7.87], [9.887, 4.118, 13.126], [4.4, 3.028, 5.61], [8.472, 9.111, 10.813], [3.531, 5.275, 7.004], [3.865, 3.218, 11.707], [9.328, 4.12, 15.73], [7.236, 1.981, 5.859], [2.794, 10.474, 6.522], [9.833, 9.723, 6.27], [7.792, 6.409, 5.42], [5.223, 2.336, 15.043], [5.797, 2.278, 13.386], [3.943, 6.858, 6.63], [9.826, 0.842, 10.142], [7.516, 4.09, 9.043], [0.2, 6.69, 12.587], [2.828, 7.73, 5.817], [3.059, 2.506, 7.646], [2.815, 0.906, 7.875], [5.912, 0.984, 15.587], [2.182, 2.856, 19.994], [0.386, 2.86, 17.737], [7.345, 5.282, 17.433], [6.672, 9.826, 13.583], [0.453, 5.594, 23.15], [1.983, 0.394, 19.255], [5.696, 3.864, 17.871], [0.497, 1.782, 19.44], [2.204, 8.258, 22.045], [7.452, 5.595, 23.15], [4.28, 0.13, 18.232], [1.315, 9.051, 13.856], [7.453, 6.847, 21.566], [2.101, 4.545, 15.896], [9.202, 8.258, 22.048], [5.697, 2.447, 19.737], [7.45, 4.123, 21.762], [5.699, 3.007, 22.052], [0.451, 9.373, 21.762], [9.2, 4.447, 23.577], [7.453, 0.342, 23.156], [7.45, 1.596, 21.574], [0.644, 2.397, 14.792], [0.452, 0.342, 23.156], [5.706, 9.695, 23.577], [2.202, 4.445, 23.579], [9.162, 4.0, 17.675], [1.636, 0.445, 16.494], [7.455, 9.376, 21.758], [5.798, 7.97, 19.825], [7.511, 6.494, 19.388], [3.635, 9.715, 14.93], [5.697, 1.639, 23.528], [8.774, 1.86, 14.369], [2.2, 6.887, 23.517], [0.516, 7.019, 19.384], [5.702, 6.89, 23.52], [3.951, 5.594, 23.148], [6.32, 6.544, 16.208], [3.948, 4.121, 21.759], [9.2, 9.694, 23.58], [9.203, 1.637, 23.528], [2.274, 9.544, 17.763], [9.111, 7.986, 19.878], [8.966, 9.31, 18.024], [2.199, 1.635, 23.53], [2.125, 2.656, 16.185], [5.699, 4.449, 23.574], [5.581, 9.102, 18.117], [7.451, 7.76, 17.791], [3.787, 8.181, 17.975], [2.2, 3.004, 22.054], [0.452, 6.846, 21.564], [3.952, 6.847, 21.564], [2.204, 9.692, 23.575], [6.598, 6.201, 14.344], [9.204, 6.888, 23.522], [9.475, 0.439, 19.139], [5.832, 5.257, 19.449], [0.452, 1.594, 21.572], [3.825, 2.937, 17.825], [9.416, 5.586, 18.954], [9.2, 3.007, 22.053], [3.751, 1.672, 19.398], [3.949, 1.596, 21.572], [5.705, 8.258, 22.045], [5.795, 8.5, 16.162], [3.954, 0.342, 23.155], [3.956, 9.374, 21.761], [9.212, 2.877, 19.914], [7.65, 1.538, 19.469], [0.452, 4.122, 21.762], [3.461, 7.602, 13.369], [5.437, 9.82, 14.864], [7.355, 0.991, 13.499], [3.901, 6.543, 19.385], [1.934, 5.977, 18.366], [7.173, 6.502, 10.024], [2.683, 6.041, 16.628], [5.788, 3.613, 15.841], [6.998, 8.162, 10.661], [3.63, 2.273, 14.985], [4.628, 5.784, 17.056], [4.047, 7.259, 11.732], [7.127, 10.343, 18.57], [7.945, 1.129, 11.817], [5.912, 7.278, 12.051], [0.024, 0.193, 14.811], [0.446, 8.554, 18.036], [0.355, 8.479, 12.309], [2.161, 8.005, 20.012], [7.533, 2.784, 17.904]]}, "structure_after_r2SCAN": {"cell_angstrom": [10.5, 10.5, 29.0], "elements": "O O O Si O Si O Si O O O Si Si O Si O Si O O Si O O O Si Si O O O Si Si O Si O Si O Si O Si O Si O O Si O Si O O O O Si O O O O O O O O O O Si O Si O Si O O O O O Si O O O O O Hf O Hf Hf Hf Hf O O O O Hf O O Hf O O Hf O O Hf O O Hf O O O Hf O O O O Hf O Hf Hf O O O Hf O Hf O Hf O Hf O O Hf O O O O O O O O O O Hf Hf O Hf O Hf O O Hf O O Ga Ga Y O O Ga O Ga O O Ga O O O Y O Ga O O", "tags": "00010110010111000001011011011100011010101001101101001010110000110101000111112111221121212222221222112111212122122211121211122221211211212212211211111111111111111111", "positions_angstrom": [[5.747, 2.725, 7.764], [1.735, 3.892, 5.795], [0.318, 4.396, 7.942], [6.026, 3.391, 9.205], [6.294, 5.914, 7.624], [3.449, 4.341, 10.538], [2.011, 3.981, 9.892], [0.259, 4.372, 6.314], [9.318, 0.576, 5.534], [8.268, 6.045, 12.265], [5.131, 6.697, 5.528], [8.973, 0.068, 11.244], [0.784, 4.935, 9.4], [2.296, 7.762, 15.777], [8.843, 1.992, 6.194], [10.344, 5.91, 5.911], [7.461, 5.685, 8.726], [9.013, 8.357, 6.173], [1.593, 8.544, 7.898], [9.722, 3.244, 14.343], [6.5, 4.325, 5.573], [5.683, 9.123, 9.877], [9.874, 10.092, 12.564], [5.953, 2.95, 6.175], [1.646, 7.984, 9.425], [9.147, 9.896, 16.067], [3.918, 0.04, 8.76], [10.119, 5.0, 10.544], [9.784, 5.481, 12.079], [4.359, 9.001, 9.052], [9.634, 3.344, 5.704], [9.035, 6.769, 6.375], [1.346, 0.962, 8.566], [2.696, 8.53, 14.376], [6.048, 4.606, 12.206], [6.416, 5.857, 5.995], [0.777, 8.723, 10.514], [2.049, 9.017, 6.415], [6.066, 2.492, 10.565], [10.226, 0.905, 8.597], [4.717, 4.344, 9.49], [4.352, 7.884, 7.867], [3.193, 3.701, 6.523], [1.389, 6.424, 9.239], [6.72, 5.994, 12.644], [0.735, 9.336, 5.558], [3.236, 8.264, 10.086], [3.318, 5.761, 11.222], [9.304, 1.963, 7.763], [5.45, 3.134, 11.924], [8.743, 6.346, 7.948], [9.842, 10.011, 7.87], [9.868, 4.142, 13.015], [4.4, 3.028, 5.61], [8.455, 9.132, 10.726], [3.531, 5.275, 7.004], [3.854, 3.238, 11.695], [9.314, 4.173, 15.612], [7.236, 1.981, 5.859], [2.794, 10.474, 6.522], [9.833, 9.723, 6.27], [7.792, 6.409, 5.42], [5.207, 2.35, 14.933], [5.805, 2.292, 13.313], [3.943, 6.858, 6.63], [9.855, 0.856, 10.142], [7.516, 4.09, 9.043], [0.205, 6.708, 12.554], [2.828, 7.73, 5.817], [3.059, 2.506, 7.646], [2.815, 0.906, 7.875], [5.878, 0.998, 15.503], [2.164, 2.924, 19.82], [0.386, 2.933, 17.576], [7.332, 5.33, 17.304], [6.653, 9.86, 13.453], [0.438, 5.657, 22.968], [1.968, 0.457, 19.102], [5.686, 3.902, 17.731], [0.491, 1.839, 19.257], [2.188, 8.321, 21.863], [7.436, 5.657, 22.968], [4.26, 0.18, 18.073], [1.3, 9.094, 13.761], [7.438, 6.91, 21.384], [2.1, 4.617, 15.728], [9.187, 8.32, 21.866], [5.68, 2.503, 19.564], [7.435, 4.186, 21.58], [5.684, 3.07, 21.87], [0.436, 9.436, 21.58], [9.185, 4.509, 23.395], [7.438, 0.405, 22.974], [7.435, 1.659, 21.392], [0.634, 2.452, 14.66], [0.437, 0.404, 22.974], [5.691, 9.758, 23.395], [2.187, 4.507, 23.397], [9.146, 4.054, 17.551], [1.62, 0.509, 16.376], [7.439, 9.438, 21.576], [5.796, 8.031, 19.648], [7.491, 6.562, 19.219], [3.604, 9.792, 14.8], [5.682, 1.702, 23.346], [8.757, 1.909, 14.277], [2.185, 6.95, 23.335], [0.503, 7.084, 19.206], [5.686, 6.952, 23.338], [3.935, 5.657, 22.966], [6.31, 6.592, 16.073], [3.933, 4.184, 21.578], [9.185, 9.756, 23.398], [9.188, 1.7, 23.346], [2.267, 9.589, 17.61], [9.092, 8.054, 19.712], [8.947, 9.368, 17.863], [2.184, 1.697, 23.348], [2.118, 2.731, 16.034], [5.684, 4.512, 23.392], [5.567, 9.166, 17.933], [7.436, 7.818, 17.608], [3.789, 8.232, 17.829], [2.184, 3.067, 21.872], [0.436, 6.909, 21.382], [3.937, 6.91, 21.382], [2.189, 9.755, 23.393], [6.606, 6.172, 14.249], [9.189, 6.95, 23.34], [9.457, 0.518, 18.944], [5.818, 5.314, 19.306], [0.436, 1.657, 21.39], [3.797, 2.987, 17.667], [9.411, 5.666, 18.791], [9.185, 3.069, 21.871], [3.726, 1.723, 19.225], [3.934, 1.658, 21.39], [5.689, 8.321, 21.863], [5.752, 8.531, 15.988], [3.939, 0.404, 22.973], [3.941, 9.437, 21.579], [9.202, 2.946, 19.731], [7.638, 1.587, 19.29], [0.437, 4.184, 21.58], [3.457, 7.6, 13.331], [5.403, 9.865, 14.712], [7.357, 1.019, 13.406], [3.895, 6.594, 19.217], [1.919, 6.04, 18.202], [7.143, 6.509, 10.012], [2.678, 6.107, 16.466], [5.761, 3.635, 15.725], [6.985, 8.176, 10.633], [3.616, 2.308, 14.849], [4.614, 5.837, 16.92], [4.034, 7.291, 11.676], [7.107, 10.386, 18.437], [7.935, 1.165, 11.729], [5.894, 7.299, 12.019], [0.012, 0.252, 14.683], [0.423, 8.617, 17.877], [0.321, 8.49, 12.252], [2.145, 8.082, 19.834], [7.524, 2.825, 17.737]]}, "run_times": ["melt and quench of 2 cells with the learned potential PET-MAD, 64 runs (164 atoms): 2,656 to 9,174 s each on 4 vCPUs (AMD EPYC, Intel Xeon).", "r²SCAN relaxation, 128 runs (164 atoms): 116 to 869 s each on 16 vCPUs (AMD EPYC, Intel Xeon).", "HSE06 single point, 4 runs (164 atoms): 796 to 1,583 s each on 16 vCPUs (Intel Xeon)."]}